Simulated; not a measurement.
{"formula": "Na2O2", "space_group": "P-62m", "property": "electric field gradients and quadrupole couplings", "method": {"name": "r²SCAN", "program": "dft", "known_error": "In our tests on 74 crystals, 83 quadrupole couplings of various elements lay typically 10% from the measured ones, and within 25% four times in five, though small ones can be far off."}, "notes": ["The gradients are for atoms at rest. Vzz is the tensor's principal value of largest size. A coupling is the size of eQVzz/h, for the isotope's tabulated quadrupole moment Q (Stone, IAEA, INDC(NDS)-0833, 2021). A site's number counts its element's sites in the structure's order.", "The remaining notes are on the crystal's structure and ground state.", "The gap in r²SCAN is typically 20 to 30% too narrow, by our tests."], "structure": {"cell": {"a": 6.156, "c": 4.435}, "sites": [["Na", "3f", 0.2999, 0, 0], ["Na", "3g", 0.6343, 0, 0.5], ["O", "2e", 0, 0, 0.3289], ["O", "4h", "1/3", "2/3", 0.1732]], "relaxed_in": "r²SCAN", "starting_structure": "a measured one from the Crystallography Open Database"}, "values": {"sites": {"Na1": {"Vzz_1e21_V_per_m2": 0.132, "asymmetry": 0.66, "Vzz_axis": "along c", "isotope": "23Na", "quadrupole_coupling_size_MHz": 0.333, "highest_NQR_line_MHz": 0.178}, "Na2": {"Vzz_1e21_V_per_m2": -0.3, "asymmetry": 0.03, "Vzz_axis": "along c", "isotope": "23Na", "quadrupole_coupling_size_MHz": 0.747, "highest_NQR_line_MHz": 0.374}, "O1": {"Vzz_1e21_V_per_m2": 30.7, "asymmetry": 0.0, "isotope": "17O", "quadrupole_coupling_size_MHz": 19.0, "highest_NQR_line_MHz": 5.69}, "O2": {"Vzz_1e21_V_per_m2": 30.9, "asymmetry": 0.0, "isotope": "17O", "quadrupole_coupling_size_MHz": 19.1, "highest_NQR_line_MHz": 5.73}}}, "ground_state": {"method": "r²SCAN", "program": "dft", "energy_above_hull_meV_per_atom": 0, "magnetic_order": "none"}, "run_times": {"this_property": ["r²SCAN single point with electric field gradients (12 atoms, 324 k-points): 10 s on 4 vCPUs (AMD EPYC)."]}}